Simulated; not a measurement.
{"formula": "SeO2", "space_group": "P4_2/mbc", "property": "relaxed structure and ground state", "method": {"name": "r²SCAN+rVV10", "program": "dft", "in_general": "The crystal is relaxed with density functional theory in a plane-wave PAW code, using r²SCAN+rVV10, with spin. That is r²SCAN, a meta-GGA functional, with the nonlocal rVV10 term for dispersion forces. DFT starts from a learned potential's guess (PET-MAD or PET-OMat) where that lies near the starting structure, and from the starting structure too where the guess goes far. A few collinear magnetic orders are tried wherever a moment survives, and the relaxation keeps the starting symmetry unless such an order lowers it. All this is at 0 K, for perfectly ordered crystals, without zero-point energy, spin–orbit coupling or a Hubbard U."}, "values": {"volume_Å3_per_atom": 14.48, "density_g_per_cm3": 4.24, "formation_energy_eV_per_atom": -0.753, "cohesive_energy_eV_per_atom": 3.55, "band_gap_eV": 4.03, "least_direct_gap_eV": 4.27, "magnetic_order": "none"}, "structure": {"cell": {"a": 8.283, "c": 5.065}, "sites": [["Se", "8h", 0.1352, 0.207, 0], ["O", "8g", 0.3622, 0.8622, 0.25], ["O", "8h", 0.0586, 0.8278, 0]], "relaxed_in": "r²SCAN+rVV10", "starting_structure": "a measured one from the Crystallography Open Database", "before_relaxation": {"space_group": "P4_2/mbc", "cell": {"a": 8.362, "c": 5.061}, "sites": [["Se", "8h", 0.1337, 0.2102, 0], ["O", "8g", 0.362, 0.862, 0.25], ["O", "8h", 0.0571, 0.8249, 0]]}}, "measured": ["Measured at 286 K: a = 8.362 Å and c = 5.061 Å (Ståhl et al., Zeitschrift für Kristallographie 202, 99, 1992; COD 9008418). The relaxed volume is 1.8% smaller. In the measured cell, the relaxed fractional coordinates put every atom within 0.03 Å of its measured place."], "notes_on_the_results": {"notes": ["Relaxed SeO₂: space group P4_2/mbc, 24 atoms in the primitive cell, 14.48 Å³ per atom, 4.24 g/cm³", "Neighbours: Se has 3 O (1 at 1.63 and 2 at 1.80 Å) [SeO₃ trigonal pyramid]. O1 has 2 Se at 1.80 Å (121° apart). O2 has 1 Se at 1.63 Å.", "The strongest bonds, judged by their lengths, form chains, and the shortest contact between those is Se–O at 2.73 Å.", "Formation energy: −0.753 eV per atom, from trigonal Se (space group P3_121) and O₂ molecules.", "Magnetism: no moments survive from a start with parallel spins.", "Band gap (r²SCAN+rVV10): 4.03 eV, indirect, from Z to M. The least direct gap is 4.27 eV, at Z."]}, "run_times": {"this_calculation": ["r²SCAN+rVV10 single point (24 atoms, 24 k-points, spin-polarised): 12 s on 4 vCPUs (AMD EPYC 9R45).", "r²SCAN+rVV10 relaxation (24 atoms, 24 k-points, 10 steps): 58 s on 4 vCPUs (Intel Xeon Platinum 8259CL).", "r²SCAN+rVV10 relaxation (24 atoms, 128 k-points, 2 steps): 3 s on one H100 GPU.", "r²SCAN+rVV10 single point with band energies, 2 runs (24 atoms, 24 k-points): 9 s (bands at 38 k-points) and 16 s (bands at 18 k-points) on 16 vCPUs (Intel Xeon).", "Together these used 11 vCPU-minutes and 3 s of an H100."]}}